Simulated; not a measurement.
{"formula": "ErPt3", "space_group": "Pm-3m", "property": "relaxed structure and ground state", "method": {"name": "MS2", "program": "VASP 6.6.1", "in_general": "The crystal is relaxed with density functional theory in VASP, a plane-wave PAW code, using MS2, a meta-GGA functional, with spin. DFT starts from a learned potential's guess (PET-MAD or PET-OMat) where that lies near the starting structure, and from the starting structure too where the guess goes far. A few collinear magnetic orders are tried wherever a moment survives, and the relaxation keeps the starting symmetry unless such an order lowers it. All this is at 0 K, for perfectly ordered crystals, without zero-point energy, spin–orbit coupling, a Hubbard U or long-range dispersion forces. VASP gives the energies, forces and stresses, and our own optimiser moves the atoms and the cell, with the stress corrected for the finite cutoff. In our tests, runs on one structure settled in states up to 0.17 eV per atom apart, and volumes were up to 8% too small.", "caveats": ["Holding 4f in the core can leave false steps in formation energy against La and Lu, which keep it in the valence. We haven't measured them in MS2. A frozen 4f shell overstates the lanthanides' contraction. In our r²SCAN tests against measured cells, insulators' volumes were typically 2% too large with Pr or Nd and 1 to 2% too small with Dy to Tm, against 0.5% too large with Y, La or Lu.", "Our PAW files hold the 4f electrons of Er in the core, as those of a trivalent ion, so its 4f moments and levels are left out unless a method treats that shell by name."]}, "notes": ["Er is calculated as trivalent, with its 4f electrons held in the core, so their moment and levels are left out.", "Holding 4f in the core can leave false steps in formation energy against La and Lu, which keep it in the valence. We haven't measured them in MS2. A frozen 4f shell overstates the lanthanides' contraction. In our r²SCAN tests against measured cells, insulators' volumes were typically 2% too large with Pr or Nd and 1 to 2% too small with Dy to Tm, against 0.5% too large with Y, La or Lu."], "structure": {"cell": {"a": 4.028}, "sites": [["Er", "1a", 0, 0, 0], ["Pt", "3c", 0, 0.5, 0.5]], "relaxed_in": "MS2", "starting_structure": "a measured one from the Crystallography Open Database", "before_relaxation": {"space_group": "Pm-3m", "cell": {"a": 4.052}, "sites": [["Er", "1a", 0, 0, 0], ["Pt", "3c", 0, 0.5, 0.5]]}}, "values": {"volume_Å3_per_atom": 16.34, "density_g_per_cm3": 19.12, "formation_energy_eV_per_atom": -1.053, "band_gap_eV": 0.0, "magnetic_order_without_4f_moments": "none"}, "measured": ["Measured at an unlisted temperature: a = 4.052 Å (Erdmann and Keller, Journal of Solid State Chemistry 7, 40, 1973; COD 1524324). The relaxed volume is 1.8% smaller."], "notes_on_the_results": {"notes": ["Relaxed ErPt₃: space group Pm-3m, 4 atoms in the primitive cell, 16.34 Å³ per atom, 19.12 g/cm³", "Neighbours: Er has 12 Pt at 2.85 Å [cuboctahedron]. Pt has 4 Er at 2.85 Å and 8 Pt at 2.85 Å [cuboctahedron].", "Formation energy: −1.053 eV per atom, from hcp Er (space group P6_3/mmc) and fcc Pt (space group Fm-3m).", "Magnetism: no moments. No lower state came from starting with parallel spins. Er's 4f moment is left out, since its 4f electrons are held in the core.", "Band gap (MS2): none, so it is a metal. The density of states at the Fermi level, averaged over about 0.1 eV, is 0.72 per eV per atom."]}, "run_times": {"this_calculation": ["The learned potential PET-OMat, first guess at the structure, which DFT may not use (4 atoms): 12 s on 4 vCPUs (Intel Xeon).", "VASP, MS2 single point, 3 runs (4 atoms, light settings): from 26 s (5×5×5 k-mesh, spin-polarised) to 54 s (500 k-points, spin-polarised) on 4 vCPUs (AMD EPYC), summing to 1.8 min.", "The learned potential PET-OMat, finite-difference Hessian to precondition DFT's relaxation, 2 runs (4 atoms): 8 to 9 s each on 4 vCPUs.", "VASP, MS2 relaxation (4 atoms, 250 k-points, 4 steps): 97 s on 4 vCPUs (AMD EPYC).", "VASP, MS2 relaxation (4 atoms, 13×13×13 k-mesh, 3 steps): 89 s on 16 vCPUs (AMD EPYC).", "VASP, MS2 single point with band energies (4 atoms, 686 k-points, bands at 78 k-points): 94 s on 4 vCPUs (AMD EPYC).", "Together these used 46 vCPU-minutes."]}}